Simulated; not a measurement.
{"formula": "BaO", "space_group": "P6_3/mmc", "property": "point defect", "of": {"defect": "La on Ba's site"}, "method": {"name": "HSE06 supercell at one k-point, with the atoms held where r²SCAN left them after a search in PBEsol, and corrected for its size", "program": "VASP 6.6.1, with our DFT code for the band gap and the permittivities, and pydefect 0.10.1 for the correction", "known_error": "Twenty donors' levels were 0.13 eV from measured ones on average, but the eight deeper than 0.1 eV were 0.3 off and the worst 1.2."}, "notes": ["Charges from +2 to −1 were calculated, in a supercell of 48 atoms whose images lie 10.1 Å apart. There, at one mean-value k-point, away from Γ, VASP relaxed nine defect structures with PBEsol, and then, with r²SCAN, the best at each charge that the defect held. A relaxation stops, often at its first step in the second functional, once it is predicted to gain under 4 meV more in the first or 8 meV in the second, and that gain is counted. One that runs out of steps may have up to 50 meV left. The size correction (after Kumagai and Oba) uses a static permittivity of 16 to 38 by axis.", "Where La has a partly filled d or f shell, its levels are less sure, since its structures and spins are r²SCAN's, and a hybrid too can misplace such a shell.", "A DX centre isn't ruled out, since the search has missed that deep state of charge −1 in other such donors. Only the nearest neighbours are listed, so longer bonds may be left out.", "The remaining notes are on the crystal's structure and ground state.", "A real form can lie above another if it is made at high pressure or temperature. DFT can also misrank two forms, as r²SCAN puts rutile above anatase, and hcp Co above bcc.", "The gap in r²SCAN is typically 20 to 30% too narrow, by our tests."], "caution": "Some of these results are doubtful; see the notes after them.", "structure": {"cell": {"a": 3.787, "c": 6.616}, "sites": [["Ba", "2c", "1/3", "2/3", 0.25], ["O", "2a", 0, 0, 0]], "relaxed_in": "r²SCAN", "starting_structure": "a calculated one from the Materials Project"}, "values": {"host_band_gap_eV": 3.81, "stable_charges": [1, 0], "further_charges_may_be_stable": true, "transition_levels": [{"charges": "+1/0", "above_valence_band_eV": 3.79, "below_conduction_band_eV": 0.02, "kind": "shallow donor"}]}, "ground_state": {"method": "r²SCAN", "program": "our DFT code", "energy_above_hull_meV_per_atom": 15, "magnetic_order": "none"}, "notes_on_the_results": {"notes": ["VASP then ran HSE06 on three of the defect's structures and on the perfect cell, with the atoms held. Those are the states that were stable in r²SCAN or might become so, and the hybrid hasn't tested any other charge. The valence-band top is the perfect cell's highest level, moved by r²SCAN's step from its k-point to the true top, and the gap of 3.8 eV is HSE06's by our DFT code.", "As the Fermi level rises through the gap, the defect's charge goes from +1 to 0. (+1/0) is shallow: no deeper state of its electron was found, and a hydrogen-like model with a calculated band mass of 0.53 free-electron masses binds it by roughly 0.016 eV. No negative state was found to be stable in the gap.", "Counting from the valence-band top, the study from r²SCAN's energies, in the same gap, has (+1/0) shallow, about 0.016 eV from the conduction-band bottom by a hydrogen-like model.", "At a charge of +1, it has 6 O at 2.50 Å, where Ba had 6 O at 2.74 Å.", "In HSE06 some of the charge is in a band at a charge of 0, so that state is left out.", "These further numbers aren't settled. A state at a charge of 0 isn't counted, since some of the charge is in a band. If it is counted, then by HSE06's own states, at +2, +1 and 0, (+1/0) lies 0.03 eV inside the conduction band. The energy of so spread an electron depends on the cell. At its one k-point, the perfect crystal's lowest empty level lies 0.25 eV above the conduction-band bottom, and the electron gains up to 0.13 eV by exchange with itself.", "A shallow level's depth isn't the hybrid's own, since the model takes its mass and permittivity from the study in r²SCAN. HSE06 often makes so wide a gap too narrow, by a few tenths of an eV or, in the widest, by over 2 eV, so levels may lie further from one edge or both than is given, and one just inside the true gap may be missed.", "The remaining notes are on the crystal's structure and ground state.", "The crystal lies 15 meV per atom above another structure of this formula, a measured one (COD 9008599) in space group Fm-3m."]}, "run_times": {"this_property": ["Our DFT code, r²SCAN single point (4 atoms, 144 k-points): 4 s on 4 vCPUs (Intel Xeon).", "Our DFT code, HSE06 single point with band energies (4 atoms, 144 k-points, bands at 1 k-point): 7 s on 16 vCPUs (AMD EPYC).", "Our DFT code, r²SCAN single point with band energies (4 atoms, 320 k-points, bands at 4 k-points): 7 s on 4 vCPUs (Intel Xeon Platinum 8259CL).", "Our DFT code, r²SCAN DFPT Γ-point phonons, permittivity and Born charges with their ground state (4 atoms, 196 k-points, 196-point k-mesh for the density and further k-points of its own for the field's response): 15 s on 4 vCPUs (Intel Xeon 6975P-C).", "pydefect, finite-size charge corrections, 11 runs: 2 to 3 s each on 4 vCPUs (AMD EPYC), summing to 24 s.", "Its runs, timed or not, include those on the perfect crystal, and the semilocal search for the defect's structures."]}}